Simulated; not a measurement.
{"material": "amorphous SiO₂/largely crystalline HfO₂ with an oxide layer of 75% Ce and 25% Sr", "family": "dipole layers between amorphous silica and largely crystalline hafnia", "design": {"dopant": "Sr", "codopant": "Ce", "share": 75}, "added_cations_1e14_per_cm2": {"Ce": 5.44, "Sr": 1.81}, "method": "Learned potentials made this structure. NEP89 quenched the two films, and PET-MAD relaxed them, and then, with every mass set to 25 u, melted the middle of the stack at 5000 K, held it at 3200 K for 4.5 ps, cooled it to 1400 K in 9 ps and then to 100 K, and relaxed it. r²SCAN at 500 eV (PAW, Γ point, dipole correction) then relaxed it for up to 12 steps, towards 0.12 eV/Å. Atoms tagged 0 stayed where the potentials put them, and those tagged 2 moved as one body. The undoped stacks' and crystalline oxides' values were calculated beforehand in the DFT code, with the same PAW files. A threshold shift is the vacuum step of a blank, which is the same stack with a layer of HfO₂, less this stack's.", "check_against_measurements": "This method missed its check: for six elements, differences between mean shifts were 0.32 V off, where 0.25 was allowed and predicting no change gives 0.44. That supports a large change's direction, and not its size. The other quantities are unchecked. No measured shift was compared for Ce. Measured with Sr alone, in other stacks: the most negative of five caps of unknown dose (Kirsch et al., Applied Physics Letters, 2008), whose shifts were 0.25 to 0.6 V in size (Sivasubramani et al., VLSI Symposium 2007).", "limits": "There is no silicon channel, gate metal or fixed charge, and the layer was put at the interface by hand. The potentials have no explicit long-range electrostatics. PET-MAD's energies favour large dipoles more than r²SCAN's do, so it probably exaggerates differences between layers. The slab's free faces can set its gap. The melt's height is fixed by an assumed volume for each oxide, which the added thickness mostly repeats.", "note": "This is one small glass. Its step scatters from glass to glass by 0.6 to 1.2 V, depending on the layer, so only the mean of many is a prediction. A state's shares are as the DFT code divides it among the atoms, and another division would give other shares.", "zero_of_the_shifts": "The blank only adds HfO₂ to HfO₂, which should shift nothing, yet its vacuum step lies 0.26 ± 0.05 V from that of the stack with no layer, for an unknown cause. So the zero of these shifts is unsure by about that much, and those from the blank were mostly more negative than the measured ones.", "threshold_shift_of_all_cells_V": {"mean": -0.599, "standard_error": 0.063, "cells": 122, "mean_from_the_stack_with_no_layer": -0.347}, "r2SCAN": {"vacuum_step_hafnia_less_silica_eV": -1.203, "slab_gap_eV": 1.585, "highest_filled_state_shares": {"O": 0.94, "Si": 0.02, "Hf": 0.03, "Sr": 0.0, "Ce": 0.02}, "lowest_empty_state_shares": {"O": 0.04, "Si": 0.0, "Hf": 0.0, "Sr": 0.0, "Ce": 0.96}, "threshold_shift_V": -0.148, "largest_force_left_eV_per_angstrom": 0.205, "dopants": {"Ce": {"effective_coordination_number": 4.62, "oxygen_bond_angstrom": 2.189, "share_of_its_oxygens_on_Si": 0.44, "share_of_its_oxygens_on_Hf": 0.48}, "Sr": {"effective_coordination_number": 4.59, "oxygen_bond_angstrom": 2.574, "share_of_its_oxygens_on_Si": 0.78, "share_of_its_oxygens_on_Hf": 0.11}}, "Si_O_Si_bridges": 41, "oxygens_on_one_Si": 14, "O_O_bonds": 0}, "structure_from_the_learned_potentials": {"cell_angstrom": [10.5, 10.5, 29.0], "elements": "O O O O Si O O Si O Si O Si O O O O O Si Si O O Si Si Si O Si O O O Si O O O Si Si O O O Si O Si O O Si O Si O O Si O O O O O Si O O O O O O Si O Si Si O O O Si O O Si O O Hf O O O O O Hf O Hf Hf O O O Hf Hf O Hf Hf O O Hf Hf O O O O O O O O O Hf O O Hf Hf O O O O O O O Hf O O O Hf Hf Hf O Hf Hf O O O Hf O O O Hf O O O Hf O Hf O Hf O Sr O Ce O O O O O Ce Sr O Ce O O Ce O O O O Ce O Ce", "tags": "1110101011001110101010100111111101010000011100000000000110011100111100011122121222121121222221111111221212212122121121211121112222122112211121221111111111111111111111", "positions_angstrom": [[2.941, 5.847, 11.276], [7.713, 8.325, 9.498], [9.837, 2.56, 11.796], [5.884, 2.443, 5.345], [0.791, 2.655, 11.117], [0.564, 1.267, 5.26], [7.79, 1.324, 14.392], [8.22, 1.629, 8.145], [8.75, 5.987, 9.191], [2.12, 5.278, 10.036], [4.979, 0.571, 7.11], [3.121, 4.092, 7.527], [6.412, 9.244, 11.857], [0.329, 8.514, 9.808], [1.198, 8.405, 12.327], [8.508, 2.124, 5.105], [9.044, 8.827, 11.733], [9.2, 8.319, 5.722], [1.452, 7.909, 8.829], [8.0, 7.351, 5.116], [5.625, 0.988, 9.63], [5.835, 0.018, 8.363], [7.554, 8.392, 11.159], [1.862, 1.843, 8.622], [3.276, 1.653, 5.476], [4.391, 7.845, 8.865], [8.488, 2.129, 9.62], [3.332, 4.748, 9.013], [10.047, 6.447, 11.406], [10.479, 8.081, 11.393], [8.083, 4.336, 11.095], [1.36, 6.303, 9.036], [7.012, 6.582, 7.393], [8.671, 5.831, 10.812], [3.934, 6.487, 6.014], [2.936, 8.398, 9.411], [9.583, 1.3, 7.341], [5.411, 6.386, 5.32], [4.66, 1.943, 6.294], [0.157, 7.94, 5.073], [6.974, 6.236, 5.792], [1.831, 2.316, 12.293], [3.205, 1.813, 9.484], [8.385, 2.713, 11.111], [1.915, 0.639, 7.53], [9.534, 1.0, 5.738], [1.792, 3.168, 7.659], [2.84, 7.321, 5.155], [8.152, 7.243, 8.353], [7.395, 0.229, 7.957], [2.162, 9.77, 5.269], [4.149, 7.168, 7.456], [7.429, 4.682, 5.473], [3.195, 5.057, 6.239], [1.643, 8.293, 5.652], [4.801, 3.018, 11.17], [5.036, 6.986, 10.039], [9.048, 9.944, 5.471], [7.467, 2.858, 7.387], [7.438, 6.729, 11.447], [4.858, 5.673, 13.073], [7.608, 2.877, 14.817], [4.41, 3.12, 7.384], [1.981, 0.748, 5.885], [4.396, 1.577, 10.525], [0.752, 1.697, 9.787], [5.388, 9.043, 8.599], [7.817, 3.115, 16.426], [7.337, 3.072, 5.778], [9.196, 7.953, 7.325], [1.437, 8.235, 7.249], [2.025, 2.178, 13.923], [4.006, 0.673, 20.155], [4.04, 5.814, 19.772], [2.26, 0.511, 23.499], [0.508, 6.909, 23.924], [9.346, 3.095, 18.427], [2.264, 9.757, 21.915], [7.501, 8.586, 20.263], [5.761, 9.765, 21.912], [9.259, 0.512, 23.497], [5.761, 7.238, 22.113], [0.712, 2.104, 18.557], [5.76, 0.514, 23.496], [7.58, 0.628, 19.722], [7.482, 3.364, 20.177], [5.76, 1.988, 22.106], [9.151, 9.851, 19.859], [7.511, 8.351, 22.395], [7.511, 4.469, 23.869], [5.76, 5.764, 23.5], [0.512, 3.097, 22.397], [4.012, 4.468, 23.872], [3.982, 5.6, 16.16], [2.317, 9.868, 19.794], [4.02, 2.079, 18.734], [7.241, 1.941, 11.877], [5.673, 3.257, 18.281], [2.361, 3.316, 18.296], [0.341, 0.516, 19.667], [0.51, 4.467, 23.869], [9.261, 7.233, 22.103], [0.566, 8.573, 20.295], [7.514, 6.911, 23.922], [6.001, 6.023, 18.052], [7.511, 3.101, 22.395], [2.26, 7.23, 22.109], [4.14, 0.496, 11.705], [4.009, 8.349, 22.399], [9.241, 4.674, 19.772], [7.511, 9.719, 23.87], [0.509, 9.716, 23.866], [5.434, 10.288, 14.783], [2.26, 1.98, 22.108], [5.922, 8.641, 18.345], [2.125, 8.604, 18.24], [4.008, 6.91, 23.927], [5.866, 4.764, 19.717], [9.262, 1.983, 22.108], [1.992, 6.005, 18.092], [4.006, 3.369, 20.295], [2.268, 4.78, 19.774], [4.01, 3.1, 22.397], [6.244, 9.711, 16.55], [0.824, 8.934, 15.95], [7.606, 7.312, 18.273], [2.26, 5.76, 23.501], [5.76, 4.516, 21.914], [4.01, 1.66, 23.923], [4.012, 9.718, 23.873], [5.725, 9.964, 19.838], [7.509, 1.662, 23.921], [9.258, 9.76, 21.912], [3.639, 2.217, 14.223], [7.397, 2.074, 18.173], [9.261, 4.51, 21.911], [0.51, 1.658, 23.927], [0.166, 1.961, 16.607], [0.485, 7.278, 18.628], [3.999, 8.669, 20.213], [9.26, 5.763, 23.495], [0.608, 3.338, 20.245], [0.511, 8.346, 22.395], [2.263, 4.509, 21.916], [3.514, 8.363, 11.953], [1.491, 3.558, 14.682], [10.138, 3.885, 16.018], [1.094, 4.114, 10.474], [9.411, 5.942, 17.963], [7.818, 0.436, 17.023], [2.423, 0.775, 18.132], [7.437, 8.157, 16.388], [2.422, 9.951, 16.095], [9.568, 10.393, 15.143], [7.629, 5.893, 19.91], [4.03, 7.103, 17.895], [6.135, 3.306, 14.328], [1.42, 0.786, 14.484], [5.167, 5.138, 11.178], [0.458, 5.876, 20.092], [8.913, 3.78, 14.347], [9.336, 8.557, 18.356], [5.479, 0.716, 18.045], [4.171, 4.339, 14.704], [4.197, 8.736, 16.408], [5.903, 0.868, 13.112]]}, "structure_after_r2SCAN": {"cell_angstrom": [10.5, 10.5, 29.0], "elements": "O O O O Si O O Si O Si O Si O O O O O Si Si O O Si Si Si O Si O O O Si O O O Si Si O O O Si O Si O O Si O Si O O Si O O O O O Si O O O O O O Si O Si Si O O O Si O O Si O O Hf O O O O O Hf O Hf Hf O O O Hf Hf O Hf Hf O O Hf Hf O O O O O O O O O Hf O O Hf Hf O O O O O O O Hf O O O Hf Hf Hf O Hf Hf O O O Hf O O O Hf O O O Hf O Hf O Hf O Sr O Ce O O O O O Ce Sr O Ce O O Ce O O O O Ce O Ce", "tags": "1110101011001110101010100111111101010000011100000000000110011100111100011122121222121121222221111111221212212122121121211121112222122112211121221111111111111111111111", "positions_angstrom": [[2.987, 5.938, 11.282], [7.675, 8.308, 9.481], [9.898, 2.458, 11.807], [5.884, 2.443, 5.345], [0.87, 2.552, 11.165], [0.564, 1.267, 5.26], [8.232, 0.808, 14.176], [8.22, 1.629, 8.145], [8.764, 5.986, 9.186], [2.159, 5.267, 10.091], [4.979, 0.571, 7.11], [3.121, 4.092, 7.527], [6.336, 9.102, 11.837], [0.33, 8.495, 9.807], [0.979, 8.527, 12.405], [8.508, 2.124, 5.105], [8.955, 8.796, 11.702], [9.2, 8.319, 5.722], [1.447, 7.863, 8.82], [8.0, 7.351, 5.116], [5.667, 1.018, 9.613], [5.835, 0.018, 8.363], [7.49, 8.295, 11.12], [1.862, 1.843, 8.622], [3.276, 1.653, 5.476], [4.392, 7.834, 8.87], [8.502, 2.109, 9.625], [3.331, 4.743, 9.022], [10.051, 6.445, 11.407], [10.396, 8.079, 11.355], [8.204, 4.281, 11.11], [1.338, 6.261, 9.086], [7.012, 6.582, 7.393], [8.7, 5.78, 10.8], [3.934, 6.487, 6.014], [2.92, 8.355, 9.419], [9.583, 1.3, 7.341], [5.411, 6.386, 5.32], [4.66, 1.943, 6.294], [0.157, 7.94, 5.073], [6.974, 6.236, 5.792], [1.91, 1.993, 12.269], [3.208, 1.755, 9.486], [8.437, 2.646, 11.136], [1.915, 0.639, 7.53], [9.534, 1.0, 5.738], [1.792, 3.168, 7.659], [2.84, 7.321, 5.155], [8.152, 7.243, 8.353], [7.395, 0.229, 7.957], [2.162, 9.77, 5.269], [4.149, 7.168, 7.456], [7.429, 4.682, 5.473], [3.195, 5.057, 6.239], [1.643, 8.293, 5.652], [4.75, 3.022, 11.124], [5.092, 6.964, 9.996], [9.048, 9.944, 5.471], [7.467, 2.858, 7.387], [7.438, 6.649, 11.42], [5.085, 5.314, 13.116], [8.098, 2.282, 14.828], [4.41, 3.12, 7.384], [1.981, 0.748, 5.885], [4.425, 1.544, 10.522], [0.749, 1.695, 9.774], [5.348, 9.063, 8.624], [8.393, 2.283, 16.435], [7.337, 3.072, 5.778], [9.196, 7.953, 7.325], [1.437, 8.235, 7.249], [2.501, 1.668, 13.782], [4.567, -0.262, 20.156], [4.615, 4.89, 19.793], [2.822, -0.417, 23.49], [1.07, 5.981, 23.914], [9.879, 2.105, 18.432], [2.826, 8.829, 21.906], [8.025, 7.69, 20.282], [6.323, 8.837, 21.902], [9.821, -0.416, 23.488], [6.323, 6.31, 22.103], [1.262, 1.186, 18.525], [6.322, -0.414, 23.486], [8.194, -0.324, 19.601], [8.043, 2.471, 20.222], [6.322, 1.06, 22.096], [9.714, 8.858, 19.845], [8.073, 7.423, 22.386], [8.073, 3.541, 23.859], [6.322, 4.836, 23.491], [1.074, 2.169, 22.388], [4.574, 3.54, 23.862], [4.331, 5.132, 16.114], [2.845, 8.948, 19.769], [4.588, 1.169, 18.757], [7.256, 1.935, 11.908], [6.241, 2.338, 18.284], [2.932, 2.407, 18.292], [0.877, -0.443, 19.583], [1.072, 3.539, 23.859], [9.823, 6.305, 22.093], [1.109, 7.635, 20.287], [8.076, 5.983, 23.913], [6.475, 5.124, 18.008], [8.073, 2.173, 22.385], [2.822, 6.302, 22.1], [4.224, 0.405, 11.646], [4.571, 7.421, 22.39], [9.786, 3.688, 19.772], [8.073, 8.791, 23.861], [1.071, 8.788, 23.856], [5.807, 9.797, 14.816], [2.823, 1.052, 22.098], [6.509, 7.774, 18.3], [2.547, 7.728, 18.168], [4.57, 5.982, 23.918], [6.441, 3.856, 19.691], [9.824, 1.055, 22.098], [2.588, 5.112, 18.167], [4.567, 2.445, 20.298], [2.842, 3.852, 19.786], [4.572, 2.172, 22.388], [6.682, 8.879, 16.429], [1.26, 8.341, 15.677], [8.056, 6.426, 18.092], [2.822, 4.832, 23.491], [6.322, 3.588, 21.904], [4.572, 0.732, 23.914], [4.574, 8.79, 23.863], [6.316, 9.061, 19.822], [8.071, 0.734, 23.911], [9.82, 8.832, 21.903], [4.137, 1.83, 13.884], [7.938, 1.106, 18.065], [9.823, 3.582, 21.902], [1.072, 0.73, 23.917], [0.805, 1.147, 16.55], [1.015, 6.299, 18.645], [4.538, 7.731, 20.125], [9.822, 4.835, 23.485], [1.172, 2.394, 20.224], [1.073, 7.418, 22.385], [2.825, 3.581, 21.907], [3.362, 8.623, 11.931], [2.01, 2.914, 14.752], [10.644, 3.137, 16.123], [1.236, 4.056, 10.64], [10.133, 4.87, 17.811], [8.265, -0.42, 16.808], [2.987, -0.124, 18.148], [7.793, 7.22, 16.256], [2.864, 9.223, 16.121], [10.245, 9.776, 14.385], [8.237, 4.968, 19.729], [4.543, 6.303, 17.98], [6.586, 2.78, 14.552], [2.146, 0.154, 14.223], [5.169, 5.111, 11.13], [0.985, 4.932, 20.112], [9.373, 3.252, 14.451], [9.841, 7.528, 18.342], [6.034, -0.191, 18.038], [4.634, 3.867, 14.666], [4.655, 8.069, 16.486], [6.134, 0.556, 13.154]]}, "run_times": ["melt and quench of 2 cells with the learned potential PET-MAD, 64 runs (166 atoms): 2,033 to 5,588 s each on 4 vCPUs (AMD EPYC, Intel Xeon).", "r²SCAN relaxation, 128 runs (166 atoms): 487 to 14,001 s each on 16 vCPUs (AMD EPYC, Intel Xeon).", "HSE06 single point, 4 runs (166 atoms): 531 to 1,068 s each on 16 vCPUs (AMD EPYC, Intel Xeon)."]}